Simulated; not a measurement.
{"formula": "KAg2MnBr6", "space_group": "P1", "property": "effective masses", "method": {"name": "r²SCAN+U+rVV10 without spin–orbit coupling or phonons, as the bare bands' conductivity masses, averaged over each edge's carriers at 300 K", "program": "The DFT code and BoltzTraP2 26.3.1"}, "notes": ["A carrier's mass is the harmonic mean over directions.", "The distance to the next band is the least at one k-point, among the states within 0.1 eV of the edge.", "The moments are held in their order, which a real crystal may have lost at 300 K. Another order, even of nearly the same energy, can halve or double a heavy mass.", "These masses can depend strongly on the U, and with the same U two codes differed by a quarter in one of our tests. Real carriers in such a crystal may hop as small polarons, which are left out.", "The remaining notes are on the crystal's structure and ground state.", "In our tests on five chlorides and bromides, the gap in r²SCAN with a U was up to 1.5 eV too narrow.", "r²SCAN+U+rVV10 can choose the wrong magnetic order, or give one to a crystal that really has none."], "caution": "Some of these results are doubtful; see the notes after them.", "values": {"electron_mass_mₑ": 4.4, "electron_masses_by_direction_mₑ": {"at 4° from [110]": 1.6, "at 22° from [1−10]": 20, "at 19° from c": 39}, "electron_density_of_states_mass_mₑ": 7.8, "effective_density_of_conduction_states_at_300_K_per_cm3": 5.4e+20, "distance_to_the_next_conduction_band_of_its_spin_eV": 3.3, "hole_mass_mₑ": 2.0, "hole_masses_by_direction_mₑ": {"at 2° from [110]": 0.73, "at 19° from [1−10]": 12, "at 16° from c": 38}, "hole_density_of_states_mass_mₑ": 5.3, "effective_density_of_valence_states_at_300_K_per_cm3": 3.1e+20, "distance_to_the_next_valence_band_of_its_spin_eV": 0.02}, "structure": {"cell": {"a": 6.742, "b": 6.757, "c": 7.882, "alpha": 83.61, "beta": 74.49, "gamma": 63.5}, "sites": [["K", "1a", 0, 0, 0], ["Ag", "1a", 0.142, 0.0445, 0.4964], ["Ag", "1a", 0.8046, 0.6947, 0.5025], ["Mn", "1a", 0.4777, 0.3615, 0.5002], ["Br", "1a", 0.1063, 0.3496, 0.7145], ["Br", "1a", 0.2039, 0.6931, 0.3112], ["Br", "1a", 0.4374, 0.6631, 0.7128], ["Br", "1a", 0.5197, 0.0647, 0.2843], ["Br", "1a", 0.7426, 0.0351, 0.6939], ["Br", "1a", 0.8409, 0.3926, 0.2865]], "relaxed_in": "r²SCAN+U+rVV10 (U = 1.7 eV on Mn)", "starting_structure": "a calculated one from the Alexandria database"}, "ground_state": {"method": "r²SCAN+U+rVV10", "program": "dft", "energy_above_hull_meV_per_atom": 51, "magnetic_order": "antiferromagnetic"}, "notes_on_the_results": {"notes": ["The gap of these bands, 0.11 eV, is well under HSE06's, 0.39, so their edges may be other states than the real ones, or have other shapes.", "The real crystal may be a metal, without these band edges.", "The magnetic cell is twice as large as the crystal's primitive cell. That folds the bands, so the next band can be the same one, brought from another wavevector.", "A check of the slopes at some points suggests that the interpolation makes the electrons about 8% too heavy.", "The remaining notes are on the crystal's structure and ground state.", "The crystal's relaxation moved far from the starting structure."], "on_the_method": {"known_error": "We have no test on magnets or on bands as narrow as its electrons', whose masses depend strongly on the functional and the U, and whose real carriers often hop as small polarons."}}, "run_times": {"this_property": ["r²SCAN+U+rVV10 single point with band energies, 7 runs (20 atoms, 160 k-points, spin-polarised): from 1.7 min (bands at 1 k-point) to 7.3 min (bands at 320 k-points) on 16 vCPUs (Intel Xeon), summing to 33 min.", "BoltzTraP2, band interpolation and Boltzmann transport (20 atoms, 12 bands, 652 irreducible k-points): 26 s on 4 vCPUs (Intel Xeon).", "Together these used 8.8 vCPU-hours."]}}